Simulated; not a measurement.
{"formula": "Ca3Mn2O6", "space_group": "I4/mmm", "property": "magnetic ground state among collinear orders", "method": {"name": "r²SCAN+U (U = 1.7 eV on Mn)", "program": "dft", "known_error": "On oxides and halides with a U in our tests, it told rightly whether a magnet has a net moment or is an antiferromagnet in 158 of 184, missed measured ordered moments by 0.3 μB on average, and gave an order to 10 of 11 that really have none. Its competing phases and elements may have used any of our builds. Put on one zero, their energies agreed within 0.13 meV per atom in nine of ten, but about one magnetic run in fifty ended in another state."}, "notes": ["The moments are spins alone, and a site's is that within a sphere whose radius is about 0.4 of its atom's shortest bond.", "A label such as O1 counts that element's sites, in the structure's order.", "In our tests on oxides, the gap in r²SCAN with a U missed measured ones by 0.5 eV on average, and was about as often too wide as too narrow."], "caution": "Some of these results are doubtful; see the notes after them.", "values": {"magnetic_order": "antiferromagnetic", "kind_of_order_is_decided_in_this_method": true, "net_moment_μB_per_formula_unit": 0.0, "site_moments_μB": {"Mn": [3.06, -3.06], "O1": [0.13, -0.13]}, "list_of_orders": [{"order": "the ground state's order (spins opposed in all of the Mn–Mn pairs at 3.72 Å, all at 3.75 Å, all at 6.47 Å and half at 6.49 Å)", "energy_meV_per_magnetic_atom": -52}, {"order": "spins opposed in all of the Mn–Mn pairs at 3.72 Å, half at 3.75 Å, none at 6.47 Å and half at 6.49 Å", "energy_meV_per_magnetic_atom": -43}, {"order": "spins opposed in none of the Mn–Mn pairs at 3.72 Å, all at 3.75 Å, none at 6.47 Å and half at 6.49 Å", "energy_meV_per_magnetic_atom": -32}, {"order": "spins opposed in all of the Mn–Mn pairs at 3.72 Å, none at 3.75 Å, all at 6.47 Å and all at 6.49 Å", "energy_meV_per_magnetic_atom": -28}, {"order": "parallel spins", "energy_meV_per_magnetic_atom": 0}]}, "structure": {"cell": {"a": 3.733, "c": 19.165}, "sites": [["Ca", "2a", 0, 0, 0], ["Ca", "4e", 0, 0, 0.1854], ["Mn", "4e", 0, 0, 0.4056], ["O", "4e", 0, 0, 0.3014], ["O", "8g", 0, 0.5, 0.0809]], "relaxed_in": "r²SCAN+U (U = 1.7 eV on Mn)", "starting_structure": "a calculated one from the Alexandria database"}, "ground_state": {"method": "r²SCAN+U", "program": "dft", "energy_above_hull_meV_per_atom": 62}, "notes_on_the_results": {"notes": ["By their coarse meshes of k-points, the list's energies can be several meV off.", "Another structure of this formula, one built by analogy in space group R-3c, lies 52 meV per atom below the crystal.", "Spins are opposed in all of the Mn–Mn pairs at 3.62 Å and in all at 3.73 Å. The pairs that O bridges at over 140° are Mn–O–Mn at 3.73 Å (164°), all opposed.", "This is the lowest state found from eight collinear starts. The list's distances and energies, per Mn, are from rougher runs with fewer k-points, on the structure relaxed from parallel spins. With the two compared states relaxed and with the full k-points, this state lies 69 meV per Mn below parallel spins. The list leaves out further states, from −28 up. In the list, the state at 0 is a metal.", "The electrons with a U may settle in several states, and this is the lowest that a search found in this cell."]}}